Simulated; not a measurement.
{"formula": "KLiBaH4", "space_group": "Cmcm", "property": "electric field gradients and quadrupole couplings", "method": {"name": "r²SCAN", "program": "dft", "known_error": "In our tests on 74 crystals, 83 quadrupole couplings of various elements lay typically 10% from the measured ones, and within 25% four times in five, though small ones can be far off."}, "notes": ["The gradients are for atoms at rest. Vzz is the tensor's principal value of largest size. A coupling is the size of eQVzz/h, for the isotope's tabulated quadrupole moment Q (Stone, IAEA, INDC(NDS)-0833, 2021). A site's number counts its element's sites in the structure's order.", "Our tests had no ²H.", "The remaining notes are on the crystal's structure and ground state.", "The gap in r²SCAN is typically 20 to 30% too narrow, by our tests."], "values": {"sites": {"K": {"Vzz_1e21_V_per_m2": 0.26, "asymmetry": 0.74, "isotope": "39K", "quadrupole_coupling_size_MHz": 0.372, "highest_NQR_line_MHz": 0.202}, "Li": {"Vzz_1e21_V_per_m2": 0.118, "asymmetry": 0.18, "Vzz_axis": "along b (towards a neighbouring H)", "isotope": "7Li", "quadrupole_coupling_size_MHz": 0.114, "highest_NQR_line_MHz": 0.058}, "Ba": {"Vzz_1e21_V_per_m2": -3.51, "asymmetry": 0.3, "isotope": "137Ba", "quadrupole_coupling_size_MHz": 20.0, "highest_NQR_line_MHz": 10.2}, "H1": {"Vzz_1e21_V_per_m2": -0.049, "asymmetry": 0.53, "isotope": "2H", "quadrupole_coupling_size_MHz": 0.0034, "highest_NQR_line_MHz": 0.003}, "H2": {"Vzz_1e21_V_per_m2": -0.063, "asymmetry": 0.08, "isotope": "2H", "quadrupole_coupling_size_MHz": 0.0044, "highest_NQR_line_MHz": 0.0033}, "H3": {"Vzz_1e21_V_per_m2": -0.169, "asymmetry": 0.39, "isotope": "2H", "quadrupole_coupling_size_MHz": 0.012, "highest_NQR_line_MHz": 0.01}}}, "structure": {"cell": {"a": 5.65, "b": 14.051, "c": 5.612}, "sites": [["K", "4c", 0, 0.1085, 0.25], ["Li", "4c", 0, 0.7593, 0.25], ["Ba", "4c", 0, 0.3772, 0.25], ["H", "4c", 0, 0.575, 0.25], ["H", "4c", 0, 0.9057, 0.25], ["H", "8d", 0.25, 0.25, 0]], "relaxed_in": "r²SCAN", "starting_structure": "a calculated one from the Alexandria database"}, "ground_state": {"method": "r²SCAN", "program": "dft", "energy_above_hull_meV_per_atom": 34, "magnetic_order": "none"}, "run_times": {"this_property": ["r²SCAN single point with electric field gradients (14 atoms, 160 k-points): 16 s on 4 vCPUs (Intel Xeon)."]}}